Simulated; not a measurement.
{"formula": "YbPO4", "space_group": "I4_1/amd", "property": "relaxed structure and ground state", "method": {"name": "MS2", "program": "VASP 6.6.1", "in_general": "The crystal is relaxed with density functional theory in VASP, a plane-wave PAW code, using MS2, a meta-GGA functional, with spin. DFT starts from a learned potential's guess (PET-MAD or PET-OMat) where that lies near the starting structure, and from the starting structure too where the guess goes far. A few collinear magnetic orders are tried wherever a moment survives, and the relaxation keeps the starting symmetry unless such an order lowers it. All this is at 0 K, for perfectly ordered crystals, without zero-point energy, spin–orbit coupling, a Hubbard U or long-range dispersion forces. VASP gives the energies, forces and stresses, and our own optimiser moves the atoms and the cell, with the stress corrected for the finite cutoff. In our tests, runs on one structure settled in states up to 0.17 eV per atom apart, and volumes were up to 8% too small."}, "notes": ["Yb's 4f electrons are in the valence. Functionals often place such levels poorly, and we haven't tested MS2 on them."], "caution": "Some of these results are doubtful; see the notes after them.", "structure": {"origin_choice": 2, "cell": {"a": 6.835, "c": 5.952}, "sites": [["Yb", "4a", 0, 0.75, 0.125], ["P", "4b", 0, 0.25, 0.375], ["O", "16h", 0, 0.0744, 0.2129]], "relaxed_in": "MS2", "starting_structure": "a measured one from the Crystallography Open Database", "before_relaxation": {"space_group": "I4_1/amd", "origin_choice": 2, "cell": {"a": 6.809, "c": 5.964}, "sites": [["Yb", "4a", 0, 0.75, 0.125], ["P", "4b", 0, 0.25, 0.375], ["O", "16h", 0, 0.074, 0.215]]}}, "values": {"volume_Å3_per_atom": 11.59, "density_g_per_cm3": 6.4, "formation_energy_eV_per_atom": -2.92, "band_gap_eV": 0.73, "least_direct_gap_eV": 0.77, "magnetic_order": "antiferromagnetic", "net_spin_moment_μB_per_formula_unit": 0.0, "largest_atomic_spin_moment_μB": 0.96}, "measured": ["Measured at an unlisted temperature: a = 6.809 Å and c = 5.964 Å (Ni et al., American Mineralogist 80, 21, 1995; COD 9001660). The relaxed volume is 0.6% larger. In the measured cell, the relaxed fractional coordinates put every atom within 0.02 Å of its measured place."], "notes_on_the_results": {"notes": ["Relaxed YbPO₄: space group I4_1/amd, 12 atoms in the primitive cell, 11.59 Å³ per atom, 6.40 g/cm³", "Neighbours: Yb has 8 O (4 at 2.28 and 4 at 2.34 Å) [distorted YbO₈ triangular dodecahedron]. P has 4 O at 1.54 Å. O has 1 P at 1.54 Å and 2 Yb at 2.28 and 2.34 Å. The shortest Yb–Yb distance is 3.73 Å.", "Formation energy: −2.920 eV per atom, from fcc Yb (space group Fm-3m), black P (space group Cmce; measured enthalpies usually start from red P or else from white P, which lies higher) and O₂ molecules.", "Magnetism: undecided, since the states that were compared may fill their orbitals differently. The results here are for the one that ends lowest, which is antiferromagnetic, with no net moment. Spins are opposed in all of the Yb–Yb pairs at 3.73 Å. The spins form alternating (110) layers, 2.4 Å apart. The moments within atomic spheres, whose radii are about 0.4 of each atom's shortest bond and so grow with it, are Yb ±0.96 μB.", "This is the lowest state found from 11 collinear starts (one more did not converge). On the structure to which parallel spins first relaxed, rougher runs with fewer k-points give the states these energies in meV per Yb, by the share of Yb–Yb pairs that are opposed: half at 3.74 Å and half at 5.69 Å, −190; 1/4 at 3.74 Å and half at 5.69 Å, −172; half at 3.74 Å and all at 5.69 Å, −167; 3/4 at 3.74 Å and half at 5.69 Å, −26; parallel, 0; this order (all at 3.74 Å and none at 5.69 Å), +16.2. With the full k-points, this state lies 17.0 meV per Yb below parallel spins. Relaxing this state failed or led to another, so its structure is not its own minimum. The list leaves out the state without moments, which lies at +402. In the list, the states at 0 and +16.2 are metals.", "In our runs on such 4f spins, the parallel order and the best opposed one mostly lie within a few meV, so a difference this large probably comes from another filling of the 4f orbitals. It isn't counted as a coupling of the spins, and the order is in doubt.", "Parallel spins gain 171 meV per Yb on leaving the crystal's symmetry, under which the electrons share a degenerate level's orbitals equally. That comes from filling some of those orbitals rather than others, together with the distortion, and mostly from the filling if the atoms hardly move. The comparison of the orders allows for it.", "Spin–orbit coupling, which is left out here, splits an f shell's levels by itself, so the real crystal may have no such gain and no such distortion.", "The list is from before parallel spins gained 171 meV per Yb, so its differences hold much of that gain, and aren't couplings of the spins.", "Band gap (MS2): 0.73 eV, indirect, from a point near k = (0, 0, 0.67) to a point near k = (0.5, 0.49, 0.41). The least direct gap is 0.77 eV, at the zone-boundary point k = (0.5, 0.5, 0). Here k is in the reciprocal axes of the conventional cell."], "on_the_method": {"caveats": ["In our runs on such 4f spins, the parallel order and the best opposed one mostly lie within a few meV, so a difference this large probably comes from another filling of the 4f orbitals. It isn't counted as a coupling of the spins, and the order is in doubt."]}}, "run_times": {"this_calculation": ["VASP, MS2 single point, 12 runs (light settings): from 5.4 min (12 atoms, 32 k-points, spin-polarised) to 5.3 h (24 atoms, 48 k-points, spin-polarised) on 4 vCPUs (AMD EPYC), summing to 13 h.", "VASP, MS2 single point, 11 runs (spin-polarised): from 11 min (12 atoms, 7×7×7 k-mesh) to 3.9 h (24 atoms, 81 k-points) on 16 vCPUs, summing to 20 h.", "The learned potential PET-OMat, finite-difference Hessian to precondition DFT's relaxation, 6 runs: from 7 s (12 atoms) to 18 s (24 atoms) on 4 vCPUs, summing to 69 s.", "VASP, MS2 relaxation, 3 runs (spin-polarised): from 50 min (12 atoms, 5×5×5 k-mesh, 6 steps) to 3.2 h (24 atoms, 32 k-points, 3 steps) on 16 vCPUs (AMD EPYC), summing to 5.2 h.", "VASP, MS2 relaxation, 2 runs (24 atoms, 81 k-points, spin-polarised): 7.7 h (9 steps) and 9.0 h (5 steps) on 32 vCPUs (AMD EPYC).", "VASP, MS2 single point, unfinished (48 atoms, 48 k-points, spin-polarised, light settings): 6.0 h on 16 vCPUs (AMD EPYC).", "VASP, MS2 relaxation, unfinished (24 atoms, 32 k-points, spin-polarised): 6.0 h on 16 vCPUs (AMD EPYC).", "VASP, MS2 single point with band energies (12 atoms, 150 k-points, bands at 270 k-points, spin-polarised): 78 min on 16 vCPUs (Intel Xeon).", "Together these used 1207 vCPU-hours."]}}